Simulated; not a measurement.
{"formula": "Pt2RhGe", "space_group": "P4/mmm", "property": "electric field gradients and quadrupole couplings", "method": {"name": "r²SCAN", "program": "dft", "known_error": "These runs use's own PAW data, which differ from the ground state's."}, "notes": ["The gradients are for atoms at rest. Vzz is the tensor's principal value of largest size. A coupling is the size of eQVzz/h, for the isotope's tabulated quadrupole moment Q (Stone, IAEA, INDC(NDS)-0833, 2021).", "Spin–orbit coupling is left out, which can move the gradients at and beside Pt. In our tests it moved some heavy elements' by next to nothing, and Bi's in Bi₂Se₃ by over half.", "We haven't compared a gradient at Pt with measurement, so the known error doesn't cover it."], "caution": "Some of these results are doubtful; see the notes after them.", "structure": {"cell": {"a": 3.852, "c": 3.954}, "sites": [["Pt", "2e", 0, 0.5, 0.5], ["Rh", "1a", 0, 0, 0], ["Ge", "1c", 0.5, 0.5, 0]], "relaxed_in": "r²SCAN", "starting_structure": "a calculated one from the Alexandria database"}, "values": {"sites": {"Pt": {"Vzz_1e21_V_per_m2": -19.7, "asymmetry": 0.06, "Vzz_axis": "at right angles to c"}, "Rh": {"Vzz_1e21_V_per_m2": -6.53, "asymmetry": 0.0}, "Ge": {"Vzz_1e21_V_per_m2": 2.98, "asymmetry": 0.0, "isotope": "73Ge", "quadrupole_coupling_size_MHz": 14.1, "highest_NQR_line_MHz": 2.35}}}, "ground_state": {"method": "r²SCAN", "program": "dft", "energy_above_hull_meV_per_atom": 102, "magnetic_order": "none"}, "notes_on_the_results": {"notes": ["Among the atoms of Pt, Vzz lies along 2 different directions.", "By Löwdin's projections in the DFT code, Pt's d orbitals hold 8.93 electrons, and dxy + dx²−y² − (dxz + dyz)/2 − dz² is +0.04, with z along the axis of Vzz. These counts move charge from anions to cations, so they compare only between sites with like neighbours, and to about 0.03 electron. A positive imbalance makes Vzz more positive, but uneven p orbitals, which aren't counted, often outweigh it.", "The gradient at Pt is what is left of large parts that cancel.", "At Rh and Ge, a coarser mesh of k-points may change the gradient by up to a quarter, or by 0.04 × 10²¹ V/m² where it is small.", "The remaining notes are on the crystal's structure and ground state.", "Another structure of this formula, one from OQMD in space group Fmmm, lies 66 meV per atom below the crystal."]}, "run_times": {"this_property": ["r²SCAN single point with electric field gradients (4 atoms, 16,758 k-points): 49 s on 4 vCPUs (Intel Xeon).", "r²SCAN single point with electric field gradients on a coarser k-mesh as a check (4 atoms, 6,300 k-points): 54 s on 4 vCPUs (Intel Xeon).", "r²SCAN single point (4 atoms, 3,456 k-points): 29 s on 4 vCPUs (Intel Xeon).", "Together these used 8.8 vCPU-minutes."]}}